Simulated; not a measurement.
{"title": "The resistivity that dilute Cu adds to RuAl", "method": "Plane-wave PAW DFT in our DFT code, at 570 eV with a Fermi–Dirac smearing of 0.1 eV. In a small cell of 64 sites, r²SCAN relaxed each defect from one or more shaken starts with no symmetry, and the lowest end was searched for lower electronic and magnetic states in each functional but LAK, which is run without spin, and only where r²SCAN finds no moment. A moment that gains under 0.01 eV is dropped. That form, and up to two within 0.2 eV of it, were then relaxed with their symmetry held in a large cell of 216 sites at the crystal's own lattice, which chose between them. The resistivity is that of a lone defect in the infinite metal, to all orders in the large cell's self-consistent potential (on 4×4×4 k-points), and is averaged over its equivalent sites and orientations. One at.% is one defect for each 100 of the crystal's atoms. PBEsol, RPBE and LAK take the same structure, scaled to their own volume of the crystal. It's the cold, dilute limit, with no phonons, clusters or Kondo effect, and with no spin–orbit coupling unless that is named.", "our tests": "In our r²SCAN tests on about ten symmetric defects in six good metals, a denser mesh or a smearing of 0.04 eV changed the resistivity by at most 2%, and a cell of half the size by at most 4% (or 5% for one very weak scatterer). On 28 impurities' places, about twice as many fresh starts of the same kinds found nothing lower by more than about 0.01 eV, but other kinds of start often did. The functionals' spread is no bound on the error. Where H, B, C, N, O, F, P, S, Cl or Ar stands for a host atom, it was also searched from farther off that site. That found a lower form or pair at about one site in five, as their records say. Other guests had that search only in a few roomy hosts. About 600 of the searched sites also had a wider search in VASP, which led to a still lower form or pair at about 4% of them, so some of the rest probably have one too.", "lab check": "This method passed its lab check on elemental metals. The main method differed from the measured residual resistivities of 67 solutes and vacancies, in 12 elemental metals, by 30% on average, where our limit for passing is 35%. The 6 vacancies were off by a factor of 1.6 on average (5 too high), and the 12 solutes in cobalt by a factor of 1.6 on average (11 too low). The worst was a magnetic solute, too low by a factor of 4.9 in r²SCAN, but within a quarter in three other functionals. The main method differed from 6 less certain values, among them Ru's only two, by a factor of 2.3 on average. We found no measurement for Rh, Ir or a compound.", "host": {"formula": "RuAl", "structure": "CsCl type", "space group": "Pm-3m (221)", "a, b and c in r²SCAN, Å": [2.984, 2.984, 2.984]}, "defects": [{"defect": "Cu on the Ru site", "the added resistivity in the dilute limit, in µΩ·cm per at.%, as a mean over directions": {"r²SCAN": 3.56, "PBEsol": 3.6, "RPBE": 3.7, "LAK": 3.56}, "the methods' range, as % of their mean": 4, "that resistivity from the small cell, in r²SCAN": {"relaxed": 3.46, "with the host's atoms left on their sites": 3.8}, "the relaxed defect, in r²SCAN": {"nearest atoms' distances from it, Å (and those of their sites in the perfect crystal)": ["8 Al at 2.64 (2.58)", "6 Ru at 2.93 (2.98)"], "largest move of a host atom, Å": 0.05, "swelling of the crystal at a fixed number of sites, Å³, from the stress": -0.8, "Bader charge, e": -0.71, "host atoms' median Bader charges, e": {"Ru": -2.12, "Al": 2.12}}, "search": {"starts": 1}}, {"defect": "Cu on the Al site", "the added resistivity in the dilute limit, in µΩ·cm per at.%, as a mean over directions": {"r²SCAN": 6.02, "PBEsol": 5.84, "RPBE": 5.95, "LAK": 6.3}, "the methods' range, as % of their mean": 8, "that resistivity from the small cell, in r²SCAN": {"relaxed": 6.08, "with the host's atoms left on their sites": 5.9}, "the relaxed defect, in r²SCAN": {"nearest atoms' distances from it, Å (and those of their sites in the perfect crystal)": ["8 Ru at 2.56 (2.58)", "6 Al at 2.99 (2.98)"], "largest move of a host atom, Å": 0.02, "swelling of the crystal at a fixed number of sites, Å³, from the stress": -1.4, "Bader charge, e": 0.07, "host atoms' median Bader charges, e": {"Ru": -2.11, "Al": 2.12}}, "search": {"starts": 1}}], "where it sits": {"about": "Each place's energy over the lowest one's, in eV, with any host atom that it replaces returned to the crystal. Vibrations are left out, and this doesn't say how much dissolves. The energies depend on the host's chemical potentials, and are given at the two outer bounds, where one of its own point defects costs nothing. A compound that forms a second phase first can stop an eV or more short of either. A functional is left out if those defects lack it, or if in it they would form by themselves. A place that is lowest at both bounds is lowest at any composition, and otherwise these don't settle it.", "at the bound that is rich in Ru": {"on the Ru site": {"r²SCAN": 0.0, "PBEsol": 0.13, "RPBE": 0.0}, "on the Al site": {"r²SCAN": 0.26, "PBEsol": 0.0, "RPBE": 0.0}}, "at the bound that is rich in Al": {"on the Ru site": {"r²SCAN": 0.0, "PBEsol": 0.0, "RPBE": 0.0}, "on the Al site": {"r²SCAN": 2.16, "PBEsol": 2.14, "RPBE": 2.08}}, "halfway between those": {"on the Ru site": {"r²SCAN": 0.0, "PBEsol": 0.0, "RPBE": 0.0}, "on the Al site": {"r²SCAN": 1.21, "PBEsol": 1.0, "RPBE": 1.04}}}, "series": ["The resistivity of Cu in place of an atom in conductors for wiring", "The resistivity of foreign atoms on the Ru site of RuAl", "The resistivity of foreign atoms on the Al site of RuAl"], "structures, in r²SCAN": {"crystal": {"primitive vectors, Å": [[2.9836, 0.0, 0.0], [0.0, 2.9836, 0.0], [0.0, 0.0, 2.9836]], "atoms, Å": ["Ru 0 0 0", "Al 1.4918 1.4918 1.4918"], "supercell, in primitive vectors": [[3, 3, 3], [-3, 3, -3], [-3, -3, 3]]}, "Cu on the Ru site": {"place in the crystal, Å": [0.0, 0.0, 0.0], "nearest atoms, from there": ["Cu 0 0 0", "Al 1.523 -1.523 -1.523", "Al -1.523 1.523 1.523", "Al 1.523 1.523 1.523", "Al 1.523 1.523 -1.523", "Al 1.523 -1.523 1.523", "Al -1.523 -1.523 -1.523", "Al -1.523 -1.523 1.523", "Al -1.523 1.523 -1.523", "Ru 2.931 0 0", "Ru -2.931 0 0", "Ru 0 0 2.931", "Ru 0 0 -2.931", "Ru 0 2.931 0", "Ru 0 -2.931 0", "Ru 0 2.984 -2.984", "Ru 0 -2.984 2.984", "Ru 0 -2.984 -2.984", "Ru 2.984 2.984 0", "Ru 2.984 -2.984 0", "Ru 2.984 0 2.984", "Ru 2.984 0 -2.984", "Ru -2.984 0 2.984", "Ru -2.984 2.984 0", "Ru 0 2.984 2.984", "Ru -2.984 -2.984 0", "Ru -2.984 0 -2.984"]}, "Cu on the Al site": {"place in the crystal, Å": [1.492, 1.492, 1.492], "nearest atoms, from there": ["Cu 0 0 0", "Ru 1.479 -1.479 -1.479", "Ru 1.479 1.479 -1.479", "Ru 1.479 -1.479 1.479", "Ru -1.479 -1.479 -1.479", "Ru -1.479 -1.479 1.479", "Ru -1.479 1.479 -1.479", "Ru -1.479 1.479 1.479", "Ru 1.479 1.479 1.479", "Al 2.99 0 0", "Al -2.99 0 0", "Al 0 0 2.99", "Al 0 0 -2.99", "Al 0 2.99 0", "Al 0 -2.99 0", "Al 0 2.981 -2.981", "Al 0 -2.981 2.981", "Al 0 -2.981 -2.981", "Al 2.981 2.981 0", "Al 2.981 -2.981 0", "Al 2.981 0 2.981", "Al 2.981 0 -2.981", "Al -2.981 0 2.981", "Al -2.981 2.981 0", "Al 0 2.981 2.981", "Al -2.981 -2.981 0", "Al -2.981 0 -2.981"]}}, "run_times": ["r²SCAN relaxation of the perfect crystal in our DFT code (2 atoms): 7 s on 8 vCPUs (AMD EPYC).", "r²SCAN relaxations from several starts, without symmetry, in our DFT code, 2 runs (64 atoms): 416 to 502 s each on 16 vCPUs (AMD EPYC).", "r²SCAN search for lower electronic states in our DFT code, 2 runs (64 atoms): 284 to 323 s each on 16 vCPUs (AMD EPYC).", "PBEsol stresses of the perfect crystal, for its volume, in our DFT code (2 atoms): 9 s on 8 vCPUs (AMD EPYC).", "PBEsol search for lower electronic states in our DFT code, 2 runs (64 atoms): 136 to 150 s each on 16 vCPUs (AMD EPYC).", "RPBE stresses of the perfect crystal, for its volume, in our DFT code (2 atoms): 11 s on 8 vCPUs (AMD EPYC).", "RPBE search for lower electronic states in our DFT code, 2 runs (64 atoms): 113 to 127 s each on 16 vCPUs (AMD EPYC).", "r²SCAN relaxation in our DFT code, 2 runs (216 atoms): 92 to 124 s each on 16 vCPUs (AMD EPYC).", "r²SCAN residual resistivity in our DFT code, 6 runs (64 to 216 atoms): 44 to 395 s each on 16 vCPUs (AMD EPYC).", "PBEsol residual resistivity in our DFT code, 2 runs (216 atoms): 250 to 299 s each on 16 vCPUs (AMD EPYC).", "RPBE residual resistivity in our DFT code, 2 runs (216 atoms): 228 to 320 s each on 16 vCPUs (AMD EPYC).", "LAK stresses of the perfect crystal, for its volume, in our DFT code (2 atoms): 10 s on 8 vCPUs (AMD EPYC).", "LAK residual resistivity in our DFT code, 2 runs (216 atoms): 303 to 316 s each on 16 vCPUs (AMD EPYC).", "r²SCAN single point on the perfect supercell in our DFT code, 2 runs (64 to 216 atoms): 7 to 30 s each on 16 vCPUs (AMD EPYC).", "PBEsol single point on the perfect supercell in our DFT code (216 atoms): 22 s on 16 vCPUs (AMD EPYC).", "RPBE single point on the perfect supercell in our DFT code (216 atoms): 27 s on 16 vCPUs (AMD EPYC).", "r²SCAN stresses of the perfect crystal, for its volume, in our DFT code (2 atoms): 10 s on 8 vCPUs (AMD EPYC)."]}